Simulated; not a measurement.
{"formula": "Y2Sc2Rh", "space_group": "C2/c", "property": "Bader charges", "method": {"name": "r²SCAN, with Bader's analysis of the density", "program": "our DFT code", "known_error": "In our tests on over 100 crystals, our DFT code's and VASP's mean charges of an element differed by 0.01 e in the median, and by about 0.3 e at most, in perchlorates, where our DFT code's match a calculation with all the electrons."}, "notes": ["A Bader charge is not an oxidation state: in a salt it's usually smaller, and in an alloy it also counts how the atoms share the space.", "Our own script averages the atoms' charges, and gives any maximum of the density on a bond between two like atoms of a non-metal or metalloid to those atoms.", "Electrons between the atoms, as in an electride, count as an atom's unless the density has a maximum there."], "caution": "The crystal's structure or ground state is in some doubt; see the notes after the results.", "values": {"mean_charges_e": {"Y": 0.95, "Sc": 0.74, "Rh": -3.01}, "mean_basin_volumes_Å3": {"Y": 23.6, "Sc": 19.6, "Rh": 38.5}, "electrons_outside_the_atoms_per_formula_unit": 0.36}, "structure": {"cell": {"a": 11.917, "b": 6.83, "c": 6.603, "beta": 107.52}, "sites": [["Y", "8f", 0.1463, 0.1004, 0.0874], ["Sc", "8f", 0.1157, 0.3886, 0.4824], ["Rh", "4e", 0, 0.6793, 0.25]], "relaxed_in": "r²SCAN", "starting_structure": "a calculated one from the Alexandria database"}, "ground_state": {"method": "r²SCAN", "program": "our DFT code", "energy_above_hull_meV_per_atom": 79, "magnetic_order": "ferromagnetic"}, "notes_on_the_results": {"notes": ["The density has maxima away from the nuclei, whose 0.36 electrons per formula unit belong to no atom.", "The basins leave out 3% of the cell, where the density is under 0.001 electrons per bohr³ or belongs to no atom.", "The remaining notes are on the crystal's structure and ground state.", "DFT often gives a metal weak moments that the real one lacks, so this one's may not be real."]}, "run_times": {"this_property": ["Our DFT code, r²SCAN single point with Bader charges (10 atoms, 384 k-points, spin-polarised): 57 s on 16 vCPUs (AMD EPYC)."]}}